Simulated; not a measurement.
{"formula": "MnSO3", "space_group": "R-3", "property": "infrared spectrum", "method": {"name": "r²SCAN+U (U = 1.7 eV on Mn), from the harmonic vibrations at Γ and the Born charges, with those charges from Berry phases, and with the electronic permittivity in HSE06", "program": "dft", "known_error": "In our tests of r²SCAN on 200 measured infrared and Raman lines of 41 crystals, half of the frequencies were within 1.6% and nine in ten within 7%, soft ones worst, but no intensity was compared with a measurement; none of those tests was on a magnet."}, "notes": ["In our tests HSE06's electronic permittivity was 5% below the measured one in MnO, and 7 to 25% below PBEsol+U's in four oxides.", "By symmetry, the optical modes are 15Ag + 15Eg, seen in Raman spectra alone; and 14Au + 14Eu, seen in infrared spectra alone.", "Only a few kinds of bond are examined in naming a mode's motion, so it may also stretch others.", "The lines are at their harmonic, transverse frequencies. Stability away from Γ wasn't calculated. Intensities are areas, averaged over directions and for a mole of the formula as it's written. A relative one has the largest as 100, and is null where symmetry forbids the line. Brackets give the direction of the field that is absorbed. Only the main shares of the kinetic energy are given.", "The remaining notes are on the crystal's structure and ground state.", "In our tests on oxides of divalent Mn or Ni, the gap in r²SCAN with a U was mostly too narrow, by up to 1.8 eV.", "r²SCAN+U can choose the wrong magnetic order, or give one to a crystal that really has none."], "values": {"infrared_active_lines": 28, "strongest_line_cm-1": 845, "its_intensity_km_per_mol": 1397, "total_intensity_km_per_mol": 3137, "highest_polar_longitudinal_frequency_cm-1": 992, "lines": [{"frequency_cm-1": 84, "symmetry": "Ag", "relative_intensity": null, "raman_active": true, "kinetic_energy": "Mn 65%, O 23%"}, {"frequency_cm-1": 104, "symmetry": "Eg", "relative_intensity": null, "raman_active": true, "kinetic_energy": "Mn 57%, O 35%"}, {"frequency_cm-1": 107, "symmetry": "Eu (⊥ c)", "relative_intensity": 2, "raman_active": false, "kinetic_energy": "O 59%, Mn 25%, S 16%"}, {"frequency_cm-1": 114, "symmetry": "Ag", "relative_intensity": null, "raman_active": true, "kinetic_energy": "Mn 51%, O 35%"}, {"frequency_cm-1": 118, "symmetry": "Eg", "relative_intensity": null, "raman_active": true, "kinetic_energy": "Mn 62%, O 20%, S 18%"}, {"frequency_cm-1": 121, "symmetry": "Ag", "relative_intensity": null, "raman_active": true, "kinetic_energy": "O 46%, Mn 30%, S 23%"}, {"frequency_cm-1": 122, "symmetry": "Au (∥ c)", "relative_intensity": 0, "raman_active": false, "kinetic_energy": "Mn 76%, O 20%"}, {"frequency_cm-1": 130, "symmetry": "Au (∥ c)", "relative_intensity": 0, "raman_active": false, "kinetic_energy": "O 43%, Mn 43%"}, {"frequency_cm-1": 145, "symmetry": "Eu (⊥ c)", "relative_intensity": 0, "raman_active": false, "kinetic_energy": "Mn 56%, O 35%"}, {"frequency_cm-1": 147, "symmetry": "Eg", "relative_intensity": null, "raman_active": true, "kinetic_energy": "O 50%, Mn 32%, S 18%"}, {"frequency_cm-1": 147, "symmetry": "Ag", "relative_intensity": null, "raman_active": true, "kinetic_energy": "Mn 68%, S 19%"}, {"frequency_cm-1": 156, "symmetry": "Eu (⊥ c)", "relative_intensity": 4, "raman_active": false, "kinetic_energy": "O 56%, Mn 38%"}, {"frequency_cm-1": 161, "symmetry": "Au (∥ c)", "relative_intensity": 1, "raman_active": false, "kinetic_energy": "O 65%, S 30%", "motion": "shifts SO₃ groups"}, {"frequency_cm-1": 165, "symmetry": "Eg", "relative_intensity": null, "raman_active": true, "kinetic_energy": "O 37%, Mn 33%, S 30%", "motion": "shifts SO₃ groups"}, {"frequency_cm-1": 179, "symmetry": "Eu (⊥ c)", "relative_intensity": 7, "raman_active": false, "kinetic_energy": "O 52%, S 26%, Mn 22%", "motion": "shifts SO₃ groups"}, {"frequency_cm-1": 193, "symmetry": "Au (∥ c)", "relative_intensity": 3, "raman_active": false, "kinetic_energy": "O 43%, Mn 42%, S 16%"}, {"frequency_cm-1": 204, "symmetry": "Eg", "relative_intensity": null, "raman_active": true, "kinetic_energy": "O 66%, S 24%"}, {"frequency_cm-1": 204, "symmetry": "Au (∥ c)", "relative_intensity": 0, "raman_active": false, "kinetic_energy": "O 90%", "motion": "turns SO₃ groups"}, {"frequency_cm-1": 208, "symmetry": "Ag", "relative_intensity": null, "raman_active": true, "kinetic_energy": "O 61%, Mn 21%, S 17%"}, {"frequency_cm-1": 217, "symmetry": "Eu (⊥ c)", "relative_intensity": 2, "raman_active": false, "kinetic_energy": "O 50%, Mn 26%, S 24%"}, {"frequency_cm-1": 220, "symmetry": "Au (∥ c)", "relative_intensity": 5, "raman_active": false, "kinetic_energy": "Mn 45%, O 44%", "motion": "stretches Mn–O"}, {"frequency_cm-1": 226, "symmetry": "Eg", "relative_intensity": null, "raman_active": true, "kinetic_energy": "O 53%, Mn 25%, S 22%"}, {"frequency_cm-1": 227, "symmetry": "Ag", "relative_intensity": null, "raman_active": true, "kinetic_energy": "O 74%, S 20%"}, {"frequency_cm-1": 233, "symmetry": "Eu (⊥ c)", "relative_intensity": 2, "raman_active": false, "kinetic_energy": "Mn 48%, O 38%", "motion": "stretches Mn–O"}, {"frequency_cm-1": 242, "symmetry": "Eg", "relative_intensity": null, "raman_active": true, "kinetic_energy": "O 50%, Mn 39%", "motion": "stretches Mn–O"}, {"frequency_cm-1": 242, "symmetry": "Ag", "relative_intensity": null, "raman_active": true, "kinetic_energy": "O 56%, Mn 30%", "motion": "stretches Mn–O"}, {"frequency_cm-1": 263, "symmetry": "Eu (⊥ c)", "relative_intensity": 16, "raman_active": false, "kinetic_energy": "O 51%, Mn 36%", "motion": "stretches Mn–O"}, {"frequency_cm-1": 263, "symmetry": "Ag", "relative_intensity": null, "raman_active": true, "kinetic_energy": "O 91%", "motion": "turns SO₃ groups"}, {"frequency_cm-1": 269, "symmetry": "Eg", "relative_intensity": null, "raman_active": true, "kinetic_energy": "O 62%, Mn 32%", "motion": "stretches Mn–O"}, {"frequency_cm-1": 272, "symmetry": "Au (∥ c)", "relative_intensity": 3, "raman_active": false, "kinetic_energy": "O 51%, Mn 26%, S 23%", "motion": "stretches Mn–O"}, {"frequency_cm-1": 279, "symmetry": "Ag", "relative_intensity": null, "raman_active": true, "kinetic_energy": "O 64%, Mn 23%", "motion": "stretches Mn–O"}, {"frequency_cm-1": 293, "symmetry": "Eu (⊥ c)", "relative_intensity": 0, "raman_active": false, "kinetic_energy": "O 84%", "motion": "turns SO₃ groups"}, {"frequency_cm-1": 296, "symmetry": "Au (∥ c)", "relative_intensity": 0, "raman_active": false, "kinetic_energy": "O 74%, Mn 19%", "motion": "turns SO₃ groups"}, {"frequency_cm-1": 323, "symmetry": "Eg", "relative_intensity": null, "raman_active": true, "kinetic_energy": "O 85%", "motion": "turns SO₃ groups"}, {"frequency_cm-1": 442, "symmetry": "Au (∥ c)", "relative_intensity": 1, "raman_active": false, "kinetic_energy": "O 80%, S 19%", "motion": "bends SO₃ groups"}, {"frequency_cm-1": 449, "symmetry": "Ag", "relative_intensity": null, "raman_active": true, "kinetic_energy": "O 83%, S 17%", "motion": "bends SO₃ groups"}, {"frequency_cm-1": 467, "symmetry": "Eu (⊥ c)", "relative_intensity": 2, "raman_active": false, "kinetic_energy": "O 85%", "motion": "bends SO₃ groups"}, {"frequency_cm-1": 471, "symmetry": "Eg", "relative_intensity": null, "raman_active": true, "kinetic_energy": "O 87%", "motion": "bends SO₃ groups"}, {"frequency_cm-1": 515, "symmetry": "Ag", "relative_intensity": null, "raman_active": true, "kinetic_energy": "O 89%", "motion": "bends SO₃ groups"}, {"frequency_cm-1": 521, "symmetry": "Eg", "relative_intensity": null, "raman_active": true, "kinetic_energy": "O 88%", "motion": "bends SO₃ groups"}, {"frequency_cm-1": 528, "symmetry": "Eu (⊥ c)", "relative_intensity": 2, "raman_active": false, "kinetic_energy": "O 91%", "motion": "bends SO₃ groups"}, {"frequency_cm-1": 529, "symmetry": "Au (∥ c)", "relative_intensity": 1, "raman_active": false, "kinetic_energy": "O 88%", "motion": "bends SO₃ groups"}, {"frequency_cm-1": 620, "symmetry": "Au (∥ c)", "relative_intensity": 3, "raman_active": false, "kinetic_energy": "O 69%, S 30%", "motion": "bends SO₃ groups"}, {"frequency_cm-1": 620, "symmetry": "Eg", "relative_intensity": null, "raman_active": true, "kinetic_energy": "O 69%, S 30%", "motion": "bends SO₃ groups"}, {"frequency_cm-1": 623, "symmetry": "Eu (⊥ c)", "relative_intensity": 6, "raman_active": false, "kinetic_energy": "O 67%, S 33%", "motion": "bends SO₃ groups"}, {"frequency_cm-1": 627, "symmetry": "Ag", "relative_intensity": null, "raman_active": true, "kinetic_energy": "O 73%, S 27%", "motion": "bends SO₃ groups"}, {"frequency_cm-1": 837, "symmetry": "Au (∥ c)", "relative_intensity": 39, "raman_active": false, "kinetic_energy": "O 59%, S 41%", "motion": "stretches S–O antisymmetrically"}, {"frequency_cm-1": 845, "symmetry": "Eu (⊥ c)", "relative_intensity": 100, "raman_active": false, "kinetic_energy": "O 59%, S 40%", "motion": "stretches S–O antisymmetrically"}, {"frequency_cm-1": 851, "symmetry": "Ag", "relative_intensity": null, "raman_active": true, "kinetic_energy": "O 58%, S 42%", "motion": "stretches S–O antisymmetrically"}, {"frequency_cm-1": 868, "symmetry": "Eg", "relative_intensity": null, "raman_active": true, "kinetic_energy": "O 59%, S 41%", "motion": "stretches S–O antisymmetrically"}, {"frequency_cm-1": 900, "symmetry": "Ag", "relative_intensity": null, "raman_active": true, "kinetic_energy": "O 60%, S 39%", "motion": "stretches S–O antisymmetrically"}, {"frequency_cm-1": 910, "symmetry": "Eg", "relative_intensity": null, "raman_active": true, "kinetic_energy": "O 64%, S 35%", "motion": "stretches S–O antisymmetrically"}, {"frequency_cm-1": 924, "symmetry": "Eu (⊥ c)", "relative_intensity": 5, "raman_active": false, "kinetic_energy": "O 64%, S 35%", "motion": "stretches S–O antisymmetrically"}, {"frequency_cm-1": 930, "symmetry": "Eg", "relative_intensity": null, "raman_active": true, "kinetic_energy": "O 73%, S 27%", "motion": "stretches S–O"}, {"frequency_cm-1": 931, "symmetry": "Au (∥ c)", "relative_intensity": 7, "raman_active": false, "kinetic_energy": "O 72%, S 27%", "motion": "stretches S–O"}, {"frequency_cm-1": 952, "symmetry": "Eu (⊥ c)", "relative_intensity": 5, "raman_active": false, "kinetic_energy": "O 73%, S 26%", "motion": "stretches S–O"}, {"frequency_cm-1": 958, "symmetry": "Au (∥ c)", "relative_intensity": 4, "raman_active": false, "kinetic_energy": "O 67%, S 33%", "motion": "stretches S–O antisymmetrically"}, {"frequency_cm-1": 979, "symmetry": "Ag", "relative_intensity": null, "raman_active": true, "kinetic_energy": "O 74%, S 26%", "motion": "stretches S–O symmetrically"}]}, "structure": {"cell": {"a": 12.96, "c": 8.009}, "sites": [["Mn", "18f", 0.0458, 0.2704, 0.0895], ["S", "18f", 0.0148, 0.1707, 0.6951], ["O", "18f", 0.0136, 0.7335, 0.3664], ["O", "18f", 0.0343, 0.8548, 0.1243], ["O", "18f", 0.0897, 0.8488, 0.7211]], "relaxed_in": "r²SCAN+U (U = 1.7 eV on Mn)", "starting_structure": "a measured one from the Crystallography Open Database"}, "ground_state": {"method": "r²SCAN+U", "program": "dft", "energy_above_hull_meV_per_atom": 89, "magnetic_order": "antiferromagnetic"}, "notes_on_the_results": {"notes": ["The Born charges, as means over directions and each element's atoms, are 2.52 for Mn, 2.58 for S and −1.70 for O. A line's dipole needn't follow from the mean Born charges, since their principal values run from 1.43 to 3.32 for S and from −3.09 to −0.81 for O."]}, "run_times": {"this_property": ["r²SCAN+U finite-difference Γ-point phonons with their ground state (60 atoms, 3×3×3 k-mesh, spin-polarised): 2.0 h on 16 vCPUs (AMD EPYC).", "r²SCAN+U single point with Berry-phase polarisation, 31 runs (60 atoms, 3×3×3 k-mesh, spin-polarised): 3.4 to 14 min each on 16 vCPUs (AMD EPYC), summing to 5.0 h.", "HSE06 single point (60 atoms, 4 k-points, spin-polarised): 26 s on 16 vCPUs (AMD EPYC).", "HSE06 DFPT permittivity and Born charges with their ground state (60 atoms, 4 k-points, spin-polarised): 23 min on 32 vCPUs (AMD EPYC).", "Together these used 125 vCPU-hours."]}}